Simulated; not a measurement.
{"molecule": "TaOF2", "what": "The cross section and rate for the ionisation of difluorooxotantalum by electrons, with its polarisability, in the gas", "formula": "F2OTa", "about": "Each species is calculated as one molecule in vacuum, in its lowest form found. Molecules are chosen to fill series, and some have never been made.", "series": ["The ions of MOF2, in the gas", "The ions of Ta(O)X2, in the gas", "The ions of TaOFₙ, in the gas"], "method": {"structure": "The lowest form found of the neutral, a doublet, from starts that the learned potential OrbMol-v2 proposed. It was relaxed in ωB97X-D3(BJ), in PySCF.", "cross_section": "The binary-encounter-Bethe (BEB) model of Kim and Rudd (Phys. Rev. A 50, 3954), a formula with no fitted constant, on the binding and kinetic energies of Hartree–Fock orbitals from PySCF 2.15.1. Those are in def2-TZVP. The level with the largest share (100%) of the orbital that ωB97X-D3(BJ)'s ion lacks is moved to ωB97M-V's vertical ionisation energy, as is any that lies above that, and the others keep Hartree–Fock's energies, which are often too deep. The rates depend strongly on those levels, so they're rougher than the peak. It's the total over all the ions that a collision gives, but leaves out excitation followed by autoionisation. Orbitals of like energies are listed together. Atoms beyond Ne have that basis uncontracted, and SBKJC core potentials, after Huo and Kim (Chem. Phys. Lett. 319, 576). Ionisation from those cores is left out.", "on_G₀W₀'s_levels": "The same sum, on ωB97X-D3(BJ)'s orbitals in that basis, with their binding energies from PySCF's G₀W₀ (density-fitted, by analytic continuation), and with no level moved. Each estimates a band of the photoelectron spectrum, without spin–orbit coupling, though beyond about 20 eV a real band often breaks up into satellites. Levels that DFT puts deeper than 40 eV only keep DFT's energies, and are marked so. A level's make-up is Löwdin's, in the free atoms' orbitals. Each spin has levels of its own, which only roughly stand for the ion's multiplets.", "dipole_and_polarisability": "ωB97M-V without its VV10 term, in PySCF, with all electrons in x2c-TZVPPall and diffuse functions. The polarisability is the electronic part alone, from the dipole in small static fields."}, "checks_against_measurements": ["On 1 measured peak cross section of a transition metal's compound, BEB on Hartree–Fock's levels is off by 0.30 Å² (2.0%), but that is too few to judge. BEB on G₀W₀'s levels is off by 9.7%.", "The rates, and the cross sections away from the peak, aren't checked.", "On 23 measured first photoelectron bands of transition metals' compounds (mostly closed shells), G₀W₀ is off by a mean of 0.25 eV (2.6%) and at most 0.7 eV, which passes the limit of 5% that was set beforehand. Their deeper levels aren't checked.", "On 16 measured polarisabilities (of hydrides, halides, three metallocenes and OsO4), ωB97M-V is off by a mean of 0.31 Å³ (3.6%), which passes the limit of 6% that was set beforehand, as do its trends. It had no case like this one, so this counts as unchecked."], "vertical_ionisation_energy_eV": {"ωB97M-V": 9.52, "PBE0-D3(BJ)": 9.59, "r²SCAN-D4": 9.59, "B2GP-PLYP-D3(BJ)": 9.44, "CCSD(T)": 9.45}, "Hartree–Fock_orbitals_[binding_eV,kinetic_eV,electrons]": [[10.6, 31.4, 1, "moved to the ionisation energy"], [13.2, 48.5, 1], [13.6, 57.5, 1], [14.0, 59.2, 1], [14.3, 54.9, 1], [14.6, 67.1, 2], [17.9, 81.3, 5], [18.3, 79.0, 3], [18.9, 78.4, 2], [19.5, 79.8, 2], [32.8, 80.9, 1], [33.5, 82.4, 1], [42.0, 106.1, 2], [42.9, 104.9, 2], [50.5, 47.9, 1], [52.6, 47.0, 5], [90.7, 35.9, 2], [559.5, 794.6, 2], [715.7, 1013.4, 4]], "BEB_cross_section_Å²": {"10 eV": 0.0356, "12 eV": 0.191, "15 eV": 0.526, "20 eV": 1.55, "30 eV": 3.66, "50 eV": 5.73, "70 eV": 6.58, "100 eV": 6.91, "200 eV": 6.18, "500 eV": 4.0, "1000 eV": 2.53}, "its_peak": {"eV": 104, "Å²": 6.91}, "BEB_rate_coefficient_for_Maxwellian_electrons_m³_per_s": {"kT = 2 eV": {"value": 1e-16, "with_the_methods'_highest_and_lowest_ionisation_energies": [9.8e-17, 1.1e-16]}, "kT = 3 eV": {"value": 8.4e-16, "with_the_methods'_highest_and_lowest_ionisation_energies": [8.2e-16, 8.6e-16]}, "kT = 5 eV": {"value": 6e-15, "with_the_methods'_highest_and_lowest_ionisation_energies": [6e-15, 6.1e-15]}, "kT = 10 eV": {"value": 3.6e-14, "with_the_methods'_highest_and_lowest_ionisation_energies": [3.6e-14, 3.6e-14]}}, "on_G₀W₀'s_levels": {"G₀W₀_levels_[binding_eV,kinetic_eV,electrons,make-up]": [[9.4, 29.9, 1, "58% Ta 5d, 36% Ta 6s"], [12.5, 62.3, 2, "76% O 2p"], [12.9, 54.4, 2, "74% O 2p, 22% Ta 5d"], [12.9, 69.6, 2, "72% O 2p"], [15.7, 83.2, 4, "96% F 2p"], [16.0, 78.1, 4, "87% F 2p"], [16.7, 76.9, 2, "77% F 2p"], [17.2, 80.0, 2, "86% F 2p"], [28.0, 83.2, 2, "81% O 2s"], [36.6, 107.9, 3, "90% F 2s"], [37.1, 106.2, 1, "88% F 2s"], [46.8, 46.8, 3, "98% Ta 5p", "DFT's"], [47.4, 46.2, 3, "93% Ta 5p", "DFT's"], [81.3, 36.4, 2, "98% Ta 5s", "DFT's"], [523.1, 793.9, 2, "100% O 1s", "DFT's"], [674.1, 1012.9, 4, "100% F 1s", "DFT's"]], "BEB_cross_section_Å²": {"10 eV": 0.0462, "12 eV": 0.21, "15 eV": 0.765, "20 eV": 2.28, "30 eV": 4.69, "50 eV": 6.99, "70 eV": 7.89, "100 eV": 8.18, "200 eV": 7.19, "500 eV": 4.6, "1000 eV": 2.89}, "its_peak": {"eV": 98, "Å²": 8.18}, "BEB_rate_coefficient_for_Maxwellian_electrons_m³_per_s": {"kT = 2 eV": 1.4e-16, "kT = 3 eV": 1.2e-15, "kT = 5 eV": 8.2e-15, "kT = 10 eV": 4.7e-14}, "agreement": "Its first level, at 9.41 eV, is 1% below ωB97M-V's vertical ionisation energy without its spin–orbit shift. Its peak is 18% above that on Hartree–Fock's levels, and its rate at kT = 3 eV is 38% above theirs."}, "in_ωB97M-V": {"dipole_moment_D": 2.07, "mean_polarisability_Å³": 6.39}, "atoms_in_ωB97X-D3(BJ)_Å": "Ta 0.000 0.000 0.000; O 0.388 -1.661 0.098; F -1.748 0.362 -0.616; F 1.392 1.162 0.526", "run_times": ["ωB97X-D3(BJ) relaxations of a neutral species, with its vibrations, and its single points in four functionals and with spin–orbit coupling, and its ions at that structure, its Hartree–Fock orbitals and its dipole in small fields, in PySCF (4 atoms): 485 s on 4 vCPUs (Intel Xeon).", "ωB97X-D3(BJ) single points of a neutral and its cation, with the neutral's Hartree–Fock orbitals and G0W0 levels, in PySCF (4 atoms): 27 s on 4 vCPUs (Intel Xeon)."]}